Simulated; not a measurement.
{"formula": "Cu2HgSiS4", "space_group": "Pmn2_1", "property": "electric field gradients and quadrupole couplings", "method": {"name": "r²SCAN", "program": "dft", "known_error": "These runs use's own PAW data, which differ from the ground state's."}, "notes": ["The gradients are for atoms at rest. Vzz is the tensor's principal value of largest size. A coupling is the size of eQVzz/h, for the isotope's tabulated quadrupole moment Q (Stone, IAEA, INDC(NDS)-0833, 2021). A site's number counts its element's sites in the structure's order.", "Spin–orbit coupling is left out, which can move the gradients at and beside Hg. In our tests it moved some heavy elements' by next to nothing, and Bi's in Bi₂Se₃ by over half.", "We haven't compared a gradient at Hg with measurement, so the known error doesn't cover it.", "The remaining notes are on the crystal's structure and ground state.", "r²SCAN puts Cu's and Ag's filled d levels too high, so such a compound's gap is typically 0.6 to 1.1 eV too narrow, and can close."], "caution": "Some of these results are doubtful; see the notes after them.", "values": {"sites": {"Cu": {"Vzz_1e21_V_per_m2": 1.27, "asymmetry": 0.52, "isotope": "63Cu", "quadrupole_coupling_size_MHz": 6.77, "highest_NQR_line_MHz": 3.54}, "Hg": {"Vzz_1e21_V_per_m2": 7.47, "asymmetry": 0.51, "Vzz_axis": "at 77° to its shortest bond (to S)", "isotope": "201Hg", "quadrupole_coupling_size_MHz": 69.9, "highest_NQR_line_MHz": 36.4}, "Si": {"Vzz_1e21_V_per_m2": 0.197, "asymmetry": 0.42}, "S1": {"Vzz_1e21_V_per_m2": 8.12, "asymmetry": 0.99, "isotope": "33S", "quadrupole_coupling_size_MHz": 13.6, "highest_NQR_line_MHz": 7.84}, "S2": {"Vzz_1e21_V_per_m2": 9.79, "asymmetry": 0.44, "isotope": "33S", "quadrupole_coupling_size_MHz": 16.4, "highest_NQR_line_MHz": 8.48}, "S3": {"Vzz_1e21_V_per_m2": 7.85, "asymmetry": 0.78, "isotope": "33S", "quadrupole_coupling_size_MHz": 13.2, "highest_NQR_line_MHz": 7.22}}}, "structure": {"cell": {"a": 7.611, "b": 6.447, "c": 6.267}, "sites": [["Cu", "4b", 0.2489, 0.1734, 0], ["Hg", "2a", 0, 0.3479, 0.4949], ["Si", "2a", 0, 0.6812, 0.0056], ["S", "2a", 0, 0.3575, 0.0894], ["S", "2a", 0, 0.7117, 0.6648], ["S", "4b", 0.2228, 0.8407, 0.1362]], "relaxed_in": "r²SCAN", "starting_structure": "a calculated one from the Materials Project"}, "ground_state": {"method": "r²SCAN", "program": "dft", "energy_above_hull_meV_per_atom": 0, "magnetic_order": "none"}, "notes_on_the_results": {"notes": ["Where the asymmetry is near 1, Vzz's sign and axis say little."]}, "run_times": {"this_property": ["r²SCAN single point with electric field gradients (16 atoms, 120 k-points): 78 s on 4 vCPUs (Intel Xeon)."]}}